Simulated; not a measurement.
{"formula": "La5Pt2O12", "space_group": "C2/m", "property": "magnetic ground state among collinear orders", "method": {"name": "r²SCAN", "program": "dft", "known_error": "On oxides and halides that come out as metals without a U in our tests, it told rightly whether a magnet has a net moment or is an antiferromagnet in 25 of 44, and gave moments to 32 of 38 that have no magnetic order. Its competing phases and elements may have used one too. Put on one zero, their energies agreed within 0.13 meV per atom in nine of ten, but about one magnetic run in fifty ended in another state."}, "notes": ["The moments are spins alone, and a site's is that within a sphere whose radius is about 0.4 of its atom's shortest bond.", "A label such as O1 counts that element's sites, in the structure's order.", "The values with spin–orbit coupling rest on a further run, with no atom moved and the spins started along c. All the others leave it out.", "Without a U, r²SCAN can turn an insulating oxide or halide with moments into a metal.", "r²SCAN can give a metal moments that are too large, or that the real one lacks, and can choose the wrong order."], "caution": "Some of these results are doubtful; see the notes after them.", "structure": {"cell": {"a": 13.006, "b": 6.159, "c": 7.675, "beta": 107.09}, "sites": [["La", "2a", 0, 0, 0], ["La", "4i", 0.3049, 0, 0.1425], ["La", "4i", 0.3043, 0, 0.6627], ["Pt", "4h", 0, 0.2467, 0.5], ["O", "4i", 0.0001, 0, 0.3329], ["O", "4i", 0.4992, 0, 0.6687], ["O", "8j", 0.153, 0.2472, 0.0763], ["O", "8j", 0.1606, 0.2602, 0.5805]], "relaxed_in": "r²SCAN", "starting_structure": "a calculated one from the Alexandria database"}, "values": {"magnetic_order": "ferromagnetic", "kind_of_order_is_decided_in_this_method": false, "net_moment_μB_per_formula_unit": 1.0, "magnetisation_T": 0.04, "site_moments_μB": {"Pt": 0.17, "O1": 0.09, "O2": 0.05, "O4": 0.05}, "spin_polarisation_at_fermi_level_percent": -89, "whole_band_gap_of_the_insulating_spin_eV": 2.19, "with_spin_orbit": {"sizes_of_spin_moments_μB": {"Pt": 0.14}, "net_spin_moment_μB_per_formula_unit": 0.8}, "without_it_on_the_same_k_points": {"sizes_of_spin_moments_μB": {"Pt": 0.17}, "net_spin_moment_μB_per_formula_unit": 1.0}, "list_of_orders": [{"order": "parallel spins", "energy_meV_per_magnetic_atom": 0}, {"order": "spins opposed in all of the Pt–Pt pairs at 7.67 Å", "energy_meV_per_magnetic_atom": 0.0}, {"order": "no moments", "energy_meV_per_magnetic_atom": 10.5}]}, "ground_state": {"method": "r²SCAN", "program": "dft", "energy_above_hull_meV_per_atom": 0}, "notes_on_the_results": {"notes": ["By their coarse meshes of k-points, the list's energies can be several meV off.", "The polarisation is averaged over about 0.1 eV, and is negative since it favours the minority spin.", "The magnetic order is undecided, since the lowest states are too close to rank with confidence. One of them has opposed spins and no net moment, and the values are for another.", "No state is clearly lower than this one, of those found from 13 collinear starts. The list's distances and energies, per Pt, are from rougher runs with fewer k-points, on the structure relaxed from parallel spins. With the full k-points, and relaxed only where that promised a gain, the best other state lies 0.2 meV per Pt higher. One rougher run, whose opposed spins are slight within the atomic spheres, ended 0.7 meV per Pt above parallel spins, and isn't counted among the other states.", "It is a half-metal, with its gap in the majority spin. The polarisation's average reaches an edge of that gap, so the polarisation isn't a half-metal's 100% in the other spin, and the crystal may only be near one.", "Spin–orbit coupling takes the ground state's density of states at the Fermi level from 0.30 to 0.42 per eV per atom."]}}